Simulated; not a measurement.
{"formula": "C8H18Si2", "space_group": "P2_1/c", "property": "spin–orbit splittings at the band edges", "method": {"name": "r²SCAN with spin–orbit coupling", "program": "dft", "known_error": "In our tests on 11 semiconductors with no atom heavier than tellurium, r²SCAN's split-off energies were typically 5% under the measured ones (in Carrier and Wei, arXiv:cond-mat/0403409), while its gaps are usually too narrow, and its spin splittings have had only one test against measurement (Sakano et al., arXiv:1205.3005)."}, "notes": ["The bands, and so the gap, were made self-consistent with spin–orbit coupling, with no atom moved.", "The crystal has an inversion, which with time reversal keeps every level twofold, so no band's spins are split.", "The remaining notes are on the crystal's structure and ground state.", "In a crystal of molecules, the gap in r²SCAN+rVV10 was typically 35 to 45% narrower than by G₀W₀ in our tests."], "values": {"r²SCAN_gap_without_the_coupling_eV": 5.38, "r²SCAN_gap_with_the_coupling_eV": 5.38, "valence_top_at": "Γ", "conduction_bottom_at": "Γ", "valence_spin_splitting_meV": 0, "valence_spin_splitting_coefficient_α_eV_Å": 0, "conduction_spin_splitting_meV": 0, "conduction_spin_splitting_coefficient_α_eV_Å": 0}, "structure": {"cell": {"a": 5.949, "b": 10.206, "c": 9.444, "beta": 105.52}, "sites": [["Si", "4e", 0.1177, 0.1162, 0.3044], ["C", "4e", 0.0295, 0.0289, 0.4512], ["C", "4e", 0.1513, 0.6567, 0.3435], ["C", "4e", 0.2696, 0.2296, 0.8825], ["C", "4e", 0.3191, 0.0073, 0.2373], ["H", "4e", 0.1118, 0.7265, 0.4213], ["H", "4e", 0.1587, 0.1692, 0.9315], ["H", "4e", 0.2311, 0.5697, 0.4036], ["H", "4e", 0.2807, 0.7022, 0.296], ["H", "4e", 0.2349, 0.5851, 0.6952], ["H", "4e", 0.3127, 0.1719, 0.7957], ["H", "4e", 0.3763, 0.0542, 0.149], ["H", "4e", 0.4313, 0.2503, 0.4669], ["H", "4e", 0.475, 0.5148, 0.8259]], "relaxed_in": "r²SCAN+rVV10", "starting_structure": "a measured one from the Crystallography Open Database"}, "ground_state": {"method": "r²SCAN+rVV10", "program": "dft", "energy_above_hull_meV_per_atom": 106, "magnetic_order": "none"}, "notes_on_the_results": {"notes": ["Without the coupling, neither edge is a threefold level that lies clear of the other bands, so no split-off energy is given.", "The remaining notes are on the crystal's structure and ground state.", "Its volume ends 5% smaller than in the measured structure from which it began. The calculation leaves out thermal and zero-point expansion."]}, "run_times": {"this_property": ["r²SCAN single point, 2 runs (56 atoms): 6 s (20 k-points) and 10 s (72 k-points) on 16 vCPUs (AMD EPYC).", "r²SCAN single point with band energies, 2 runs (56 atoms, 20 k-points): 7 s (bands at 5 k-points) and 11 s (bands at 58 k-points) on 16 vCPUs (AMD EPYC).", "r²SCAN+SOC single point with band energies (56 atoms, 20 k-points, with a search for the band edges over many further k-points): 23 s on 16 vCPUs (AMD EPYC).", "Together these used 15 vCPU-minutes."]}}